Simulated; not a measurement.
{"series": "Sn in the voids of amorphous equal alloys of Zr", "what_changes": "the other metal", "about": "These values are gathered from the members' own records, and the series may have further members that aren't given here. A pair of members is compared in the methods that have both. The methods disagree on it if two put it in opposite orders, each by more than any stated margin, and it's otherwise too close to tell if one is within that margin. Signs are counted likewise. A percentage is null where the mean size is within the margin. Agreement between methods doesn't show that they're right.", "quantities": [{"quantity": "the mean solution energy of an extra atom that was put into a void, against its element, in eV", "methods_and_checks": ["Plane-wave PAW DFT, on paths that a learned potential proposed, in cells of 100 to 120 atoms that learned potentials quenched. The other methods are single points on them, and PBEsol's and RPBE's are scaled to their own volumes. This missed its check. In 16 scored cases in glasses of metals alone, the main method's mean barrier was on average 48% from the measured activation energy of diffusion (Hahn et al., 1987; Dörner and Mehrer, 1991; Sharma et al., 1994; Faupel et al., 2003; Rigoni et al., 2024), and too low in all, where our mark was 20%. So these single hops' barriers and rates shouldn't be taken for those of long-range diffusion. Changes between guests in one glass were off by a mean of 0.18 eV, or 65% of their measured size, and 8 of the 8 over 0.3 eV had the right sign. Ag's mean barrier in CuZr was 32% over a doubtful measurement that we had set aside beforehand. No solution energy was checked. Sites differ, so in nitrides and carbides a case's mean solution energy has a standard error of about 0.24 eV (34% of its typical size), and its mean barrier one of 0.23 eV (18%). In other hosts those are 0.16 eV (26%) and 0.18 eV (16%)."], "members": [{"member": "amorphous Co₅₀Zr₅₀"}, {"member": "amorphous Ni₅₀Zr₅₀", "note": "In 3 of 6 places it took a host atom's site. Its record has doubts on 1 of 6 places.", "r²SCAN": -0.48, "PBEsol": -0.38, "RPBE": -0.24}, {"member": "amorphous Cu₅₀Zr₅₀", "note": "In 3 of 6 places it took a host atom's site. Its record has doubts on 1 of 6 places.", "r²SCAN": -0.56, "PBEsol": -0.47, "RPBE": -0.39}, {"member": "amorphous Ru₅₀Zr₅₀", "note": "In 3 of 6 places it took a host atom's site. Its record has doubts on 1 of 6 places.", "r²SCAN": -0.39, "PBEsol": -0.43, "RPBE": -0.24}]}, {"quantity": "the mean barrier of the lowest single hop that was found from where it came to rest, in eV", "methods_and_checks": ["Plane-wave PAW DFT, on paths that a learned potential proposed, in cells of 100 to 120 atoms that learned potentials quenched. The other methods are single points on them, and PBEsol's and RPBE's are scaled to their own volumes. This missed its check. In 16 scored cases in glasses of metals alone, the main method's mean barrier was on average 48% from the measured activation energy of diffusion (Hahn et al., 1987; Dörner and Mehrer, 1991; Sharma et al., 1994; Faupel et al., 2003; Rigoni et al., 2024), and too low in all, where our mark was 20%. So these single hops' barriers and rates shouldn't be taken for those of long-range diffusion. Changes between guests in one glass were off by a mean of 0.18 eV, or 65% of their measured size, and 8 of the 8 over 0.3 eV had the right sign. Ag's mean barrier in CuZr was 32% over a doubtful measurement that we had set aside beforehand. No solution energy was checked. Sites differ, so in nitrides and carbides a case's mean solution energy has a standard error of about 0.24 eV (34% of its typical size), and its mean barrier one of 0.23 eV (18%). In other hosts those are 0.16 eV (26%) and 0.18 eV (16%)."], "members": [{"member": "amorphous Co₅₀Zr₅₀"}, {"member": "amorphous Ni₅₀Zr₅₀", "note": "In 3 of 6 places it took a host atom's site. Its record has doubts on 1 of 6 places.", "r²SCAN": 1.1, "PBEsol": 1.06, "RPBE": 0.96}, {"member": "amorphous Cu₅₀Zr₅₀", "note": "In 3 of 6 places it took a host atom's site. Its record has doubts on 1 of 6 places.", "r²SCAN": 1.14, "PBEsol": 1.12, "RPBE": 1.04}, {"member": "amorphous Ru₅₀Zr₅₀", "note": "In 3 of 6 places it took a host atom's site. Its record has doubts on 1 of 6 places.", "r²SCAN": 1.19, "PBEsol": 1.25, "RPBE": 1.11}]}, {"quantity": "the mean energy at that hop's top, against the guest's element, in eV", "methods_and_checks": ["Plane-wave PAW DFT, on paths that a learned potential proposed, in cells of 100 to 120 atoms that learned potentials quenched. The other methods are single points on them, and PBEsol's and RPBE's are scaled to their own volumes. This missed its check. In 16 scored cases in glasses of metals alone, the main method's mean barrier was on average 48% from the measured activation energy of diffusion (Hahn et al., 1987; Dörner and Mehrer, 1991; Sharma et al., 1994; Faupel et al., 2003; Rigoni et al., 2024), and too low in all, where our mark was 20%. So these single hops' barriers and rates shouldn't be taken for those of long-range diffusion. Changes between guests in one glass were off by a mean of 0.18 eV, or 65% of their measured size, and 8 of the 8 over 0.3 eV had the right sign. Ag's mean barrier in CuZr was 32% over a doubtful measurement that we had set aside beforehand. No solution energy was checked. Sites differ, so in nitrides and carbides a case's mean solution energy has a standard error of about 0.24 eV (34% of its typical size), and its mean barrier one of 0.23 eV (18%). In other hosts those are 0.16 eV (26%) and 0.18 eV (16%)."], "members": [{"member": "amorphous Co₅₀Zr₅₀"}, {"member": "amorphous Ni₅₀Zr₅₀", "note": "In 3 of 6 places it took a host atom's site. Its record has doubts on 1 of 6 places.", "r²SCAN": 0.62, "PBEsol": 0.68, "RPBE": 0.73}, {"member": "amorphous Cu₅₀Zr₅₀", "note": "In 3 of 6 places it took a host atom's site. Its record has doubts on 1 of 6 places.", "r²SCAN": 0.58, "PBEsol": 0.65, "RPBE": 0.65}, {"member": "amorphous Ru₅₀Zr₅₀", "note": "In 3 of 6 places it took a host atom's site. Its record has doubts on 1 of 6 places.", "r²SCAN": 0.8, "PBEsol": 0.82, "RPBE": 0.86}]}]}